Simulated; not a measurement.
{"formula": "TeO2", "space_group": "Fdd2", "property": "doping limits", "method": {"name": "r²SCAN supercells of the charged native defects, at one k-point, corrected for their size, and set against HSE06's band edges", "program": "VASP 6.6.1, with our DFT code for the band edges and the permittivity, and pydefect 0.10.1 for the correction", "known_error": "Where two crystals' limits differed by 0.75 eV or more, the one with the lower value had reached the higher measured carrier density in 26 of 26 p-type pairs, mostly against three oxides, and 36 of 47 n-type ones, and in wide gaps the limits can be too hopeful by 0.7 eV or more."}, "notes": ["The limits are from vacancies of Te and O; interstitial Te and O; the antisites O on Te and Te on O. Net charges are in brackets, with any spin. With its electrons paired, each is taken at its usual charges, or, if it has none, at growing charges of both signs, up to one that is too great for it, and beyond 4 only as far as its ions' full charges lead. Unpaired electrons are tried where one of those states has a level for them. A listed state needn't be the defect's stable one anywhere in the gap, and at a high charge may include carriers that the host traps beside it. The supercell has 54 atoms, and its images lie 10.0 Å apart. There, at one mean-value k-point, away from Γ, VASP relaxed 35 defect structures with PBEsol, and then, with r²SCAN, each defect's best at each charge that it held. A relaxation stops, often at its first step in the second functional, once it is predicted to gain under 4 meV more in the first or 8 meV in the second, and that gain is counted. One that runs out of steps may have up to 50 meV left. The size correction (after Kumagai and Oba) uses a static permittivity of 5 to 28 by axis.", "A limit is the Fermi level at which the first of these native defects costs nothing, and says nothing of whether a dopant dissolves or is shallow.", "The remaining notes are on the crystal's structure and ground state.", "The gap in r²SCAN is typically 20 to 30% too narrow, by our tests."], "caution": "Some of these results are doubtful; see the notes after them.", "structure": {"cell": {"a": 8.207, "b": 10.389, "c": 4.496}, "sites": [["Te", "8a", 0, 0, 0], ["O", "16b", 0.1015, 0.1879, 0.9641]], "relaxed_in": "r²SCAN", "starting_structure": "a calculated one from the Alexandria database"}, "values": {"host_band_gap_eV": 4.4, "p_type_limit_above_valence_band_eV": null, "n_type_limit_below_conduction_band_eV": 1.5, "growth_for_these_limits": "the best for each doping"}, "ground_state": {"method": "r²SCAN", "program": "our DFT code", "energy_above_hull_meV_per_atom": 15, "magnetic_order": "none"}, "notes_on_the_results": {"notes": ["Aligned by the mean electrostatic potential, HSE06's valence-band top lies 0.55 eV below r²SCAN's, and its conduction-band bottom 0.31 eV above r²SCAN's, whose gap is 3.54 eV with the supercell's settings. These values leave out spin–orbit coupling, which narrows the ground state's gap by 0.04 eV. The chemical potentials are bounded by the crystal's competing phases, calculated in our DFT code with r²SCAN at 0 K, and by O₂ at 1000 K and 1 bar, with free energies from CODATA and the NIST-JANAF tables. Any lower form of its own formula is ignored.", "p-type limit: not settled, since the whole cell rearranged around interstitial Te (6+) and Te on O (6+), which might pin first. The structures that did settle put it at 1.04 eV or more, counted from the valence-band top into the gap. With the Fermi level at that value, the O vacancy (2+) costs nothing. This is with chemical potentials, counted from the elements at 0 K, of −0.93 eV for Te and −1.10 eV for O, in equilibrium with O₂ gas at 1000 K and 1 bar.", "In that growth, with the Fermi level at the valence-band top, the formation energies, in the order in which the donors would pin it, are −2.08 eV for the O vacancy (2+), −4.95 eV for Te on O (5+, spin 1/2), −3.92 eV for Te on O (4+), −3.70 eV for interstitial Te (4+), −1.30 eV for interstitial Te (3+, spin 1/2), −1.21 eV for Te on O (3+, spin 1/2), −0.25 eV for the O vacancy (+, spin 1/2), 0.90 eV for Te on O (2+) and 2.43 eV for Te on O (+, spin 1/2). Around the O vacancy (2+), one Te atom nearby moves 1.1 Å away from the site, and then has 3 O at 1.86 to 2.15 Å.", "n-type limit: 1.50 eV, counted from the conduction-band bottom into the gap. With the Fermi level there, the Te vacancy (4−) costs nothing. This is in the growth that favours n-type doping most, with chemical potentials, counted from the elements at 0 K, of 0.00 eV for Te and −1.56 eV for O, in equilibrium with elemental Te.", "In that growth, with the Fermi level at the conduction-band bottom, the formation energies, in the order in which the acceptors would pin it, are −5.99 eV for the Te vacancy (4−), −1.88 eV for interstitial O (2−), 0.03 eV for Te on O (3−, spin 1/2), 0.54 eV for Te on O (2−), 1.55 eV for O on Te (3−, spin 1/2), 2.02 eV for O on Te (2−), 1.29 eV for interstitial O (−, spin 1/2), 1.65 eV for Te on O (−, spin 1/2) and 4.77 eV for O on Te (−, spin 1/2). For O on Te (4−), O on Te (6−) and Te on O (4−) there is only a rough estimate from PBEsol, by which each would pin the Fermi level later. Around the Te vacancy (4−), one O atom nearby moves 1.1 Å away from the site, and then has 1 Te at 1.85 Å, while one other O atom moves 0.7 Å away from the site.", "HSE06 often falls short in a gap this wide. DD-RSH-CAM, a hybrid whose exact exchange follows the crystal's screening in r²SCAN, puts the band edges 5.5 eV apart, by our DFT code and without spin–orbit coupling. In oxides that is often 0.5 eV or more too wide. With its edges in place of HSE06's, the same defects would give an n-type limit of 1.90 eV. In our tests on four oxides and nitrides, published n-type limits lay within about 0.2 eV of DD-RSH-CAM's, and three p-type ones between the two hybrids'.", "O on Te (2+) and O on Te (+) are left out, since each doesn't hold that charge here, and takes electrons from the valence band or from distant atoms. Whether a defect holds a charge was tested only in PBEsol or r²SCAN, so a state that is left out might be held with the Fermi level between r²SCAN's band edge and HSE06's.", "The remaining notes are on the crystal's structure and ground state.", "The crystal lies 15 meV per atom above another structure of this formula, a measured one (COD 1520934) in space group P2_12_12_1.", "Another structure of this formula, a measured one (COD 1530871) in space group P4_32_12, lies 14 meV per atom below the crystal."]}, "run_times": {"this_property": ["Our DFT code, r²SCAN single point (6 atoms, 5×5×5 k-mesh): 5 s on 4 vCPUs (AMD EPYC).", "Our DFT code, HSE06 single point with band energies (6 atoms, 75 k-points, bands at 3 k-points): 23 s on 16 vCPUs (AMD EPYC).", "Our DFT code, r²SCAN single point with band energies (6 atoms, 7×7×7 k-mesh, bands at 4 k-points): 8 s on 4 vCPUs (AMD EPYC).", "Our DFT code, r²SCAN DFPT Γ-point phonons, permittivity and Born charges with their ground state (6 atoms, 5×5×5 k-mesh, further k-points of its own for the field's response): 11 s on 16 vCPUs (AMD EPYC).", "pydefect, finite-size charge corrections, 53 runs: 2 to 3 s each on 4 vCPUs, summing to 1.9 min.", "Our DFT code, r²SCAN DFPT permittivity and Born charges with their ground state (6 atoms, 5×5×5 k-mesh, further k-points of its own for the field's response): 12 s on 4 vCPUs (AMD EPYC).", "Our DFT code, RPA@r²SCAN dielectric matrix at one q-point with its ground state (6 atoms, 9 k-points, 860 empty bands, 150 eV screening cutoff): 18 s on 4 vCPUs (AMD EPYC).", "Our DFT code, DD-RSH-CAM single point (6 atoms, 75 k-points): 18 s on 16 vCPUs (AMD EPYC).", "Our DFT code, DD-RSH-CAM's screened stand-in single point with band energies (6 atoms, 75 k-points, bands at 3 k-points): 26 s on 16 vCPUs (AMD EPYC).", "Its runs, timed or not, include those on the perfect crystal, and any on an element, but not those behind its hull of competing phases."]}}